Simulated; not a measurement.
{"formula": "Sr8In2Si", "space_group": "Immm", "property": "Bader charges", "method": {"name": "r²SCAN, with Bader's analysis of the density", "program": "our DFT code", "known_error": "In our tests on over 100 crystals, our DFT code's and VASP's mean charges of an element differed by 0.01 e in the median, and by about 0.3 e at most, in perchlorates, where our DFT code's match a calculation with all the electrons."}, "notes": ["Sites are numbered by element in the order of the structure's list, and are given only where an element's atoms differ by 0.05 e or more.", "A Bader charge is not an oxidation state: in a salt it's usually smaller, and in an alloy it also counts how the atoms share the space.", "Our own script averages the atoms' charges, and gives any maximum of the density on a bond between two like atoms of a non-metal or metalloid to those atoms."], "caution": "Some of these results are doubtful; see the notes after them.", "structure": {"cell": {"a": 5.817, "b": 7.836, "c": 18.714}, "sites": [["Sr", "4g", 0, 0.2451, 0], ["Sr", "4i", 0, 0, 0.2051], ["Sr", "8l", 0, 0.2389, 0.371], ["In", "4j", 0.5, 0, 0.321], ["Si", "2b", 0, 0.5, 0.5]], "relaxed_in": "r²SCAN", "starting_structure": "a calculated one from the Alexandria database"}, "values": {"mean_charges_e": null}, "ground_state": {"method": "r²SCAN", "program": "our DFT code", "energy_above_hull_meV_per_atom": 94, "magnetic_order": "ferromagnetic", "kind_of_order_is_decided_in_this_method": false}, "notes_on_the_results": {"notes": ["A run for this analysis departs from the ground state's: a moment differs by 0.99 μB. So one of the two isn't converged, or they are in different states. For that reason its figures, which follow, don't count as the crystal's values.", "Bader charges, in e, as each element's mean: Sr +1.09, In −2.92 and Si −2.91.", "Where an element's atoms differ, their charges by site are: Sr1 +1.14, Sr2 +1.01 and Sr3 +1.12.", "The atoms' regions have mean volumes, in Å³, of: Sr 27.1, In 73.8 and Si 62.5.", "The remaining notes are on the crystal's structure and ground state.", "The magnetic order is undecided, since a rougher run with opposed spins, which are slight within the atomic spheres, ended near or below parallel spins and wasn't followed up. DFT often gives a metal weak moments that the real one lacks, so this one's may not be real."]}, "run_times": {"this_property": ["Our DFT code, r²SCAN single point with Bader charges (11 atoms, 240 k-points, spin-polarised): 94 s on 16 vCPUs (Intel Xeon)."]}}